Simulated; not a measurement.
{"formula": "PrOsPO", "space_group": "P4/nmm", "property": "orbital make-up of the electronic states", "method": {"name": "r²SCAN, with Löwdin's projections of the states", "program": "our DFT code", "known_error": "In our tests on 61 crystals, our DFT code and VASP agreed within 0.05 eV on a centre and 1 point on a share nine times in ten, but another choice of orbitals often changes a share by 10 to 60% of itself, and typically moves a centre by 0.1 eV, or by 0.3 for an early metal's d and 0.7 for a metal's p."}, "notes": ["Our DFT code projects the states on free atoms' orbitals, made orthogonal by Löwdin's method, and our own script averages over energy, so counts and shares are approximate.", "A shell's centre is the mean energy of the middle 80% of its filled states, over all its element's atoms, and its marks are the means around their 10% and 90% points. Its count includes its share of the bonds, so a formally empty shell has one too.", "What a shell has below the lowest energy that is counted, as in the 2s bands of N, O and F, is left out, so its count can be short.", "Energies are from the Fermi level, and states are counted down to −12 eV. A shell may have gaps between its marks, so its centre is a mean and needn't be a level. Weight in a distant band can pull a mark far out, and the centre too.", "Densities of states are of both spins, and are converged to about 5%, except beside narrow peaks and in dips. Those at the Fermi level are averaged over about 0.1 eV, so beside a steep edge they take in its tail.", "The rest of the states lies in shells that aren't named, such as most elements' outer s, or in no orbital, as between the atoms. Most metals' empty p shells aren't projected on, so their neighbours' counts and shares take in part of that weight.", "The d shell of Pr is wide enough to take in part of the neighbours' states, so its weight in the filled states and at the Fermi level can be too high.", "These states are calculated without spin–orbit coupling, which would split Os 5d.", "The remaining notes are on the crystal's structure and ground state.", "Pr is calculated as trivalent, with its 4f electrons held in the core, so their moment and levels are left out. Its PAW file is pslibrary's, regenerated with an added f projector that was set by agreement with VASP.", "The ground state's values with spin–orbit coupling are our DFT code's without it, plus the changes that VASP finds in r²SCAN, since our DFT code can't add it with our PAW files that hold 4f electrons in the core."], "structure": {"origin_choice": 2, "cell": {"a": 4.047, "c": 8.387}, "sites": [["Pr", "2c", 0.25, 0.25, 0.3562], ["Os", "2a", 0.75, 0.25, 0], ["P", "2c", 0.25, 0.25, 0.8595], ["O", "2b", 0.75, 0.25, 0.5]], "relaxed_in": "r²SCAN", "starting_structure": "a calculated one from the Materials Project"}, "values": {"filled_shells": {"Pr 5d": {"electrons_per_atom": 1.5, "centre_eV": -4.08, "lower_mark_eV": -5.8, "upper_mark_eV": -1.7}, "Os 5d": {"electrons_per_atom": 7.2, "centre_eV": -2.95, "lower_mark_eV": -6.3, "upper_mark_eV": -0.7}, "P 3p": {"electrons_per_atom": 3.5, "centre_eV": -4.64, "lower_mark_eV": -6.6, "upper_mark_eV": -1.6}, "O 2p": {"electrons_per_atom": 4.8, "centre_eV": -3.81, "lower_mark_eV": -4.8, "upper_mark_eV": -2.8}}, "states_at_the_fermi_level_per_eV_per_atom": 0.18, "mean_states_per_eV_per_atom_in_ranges_from_the_fermi_level": {"−1.5 to 0 eV": 0.49, "−0.3 to 0 eV": 0.28, "0 to 0.3 eV": 0.17, "0 to 1.5 eV": 0.16}, "shares_at_the_fermi_level_percent": {"Os 5d": 70, "P 3p": 12, "Pr 5d": 8, "O 2p": 2, "the rest": 7}, "states_at_the_fermi_level_per_eV_per_atom_of_its_element": {"Pr 5d": 0.058, "Os 5d": 0.51, "P 3p": 0.09, "O 2p": 0.014}}, "ground_state": {"method": "r²SCAN", "program": "our DFT code", "energy_above_hull_meV_per_atom": 0, "magnetic_order_without_4f_moments": "none"}, "notes_on_the_results": {"notes": ["Within 1.5 eV of the Fermi level the density of states, per eV and atom and averaged over about 0.1 eV, is highest (0.79) at −1.00 eV. It stays above half of that from −1.28 to −0.23 eV. Within 1.5 eV of the Fermi level it is lowest (0.12) at +0.55 eV."]}, "run_times": {"this_property": ["Our DFT code, r²SCAN single point with density of states (8 atoms, 405 k-points, 2,048-point k-mesh for the density of states): 13 s on 16 vCPUs (AMD EPYC)."]}}